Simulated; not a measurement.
{"formula": "AgCuF3", "space_group": "P6_3/mmc", "property": "electric field gradients and quadrupole couplings", "method": {"name": "r²SCAN+U (U = 3 eV on Cu)", "program": "dft", "known_error": "In our tests on 74 crystals, none a known magnet or with a U, 83 quadrupole couplings lay typically 10% from the measured ones, but small ones can be far off, and in four salts with nearly degenerate d orbitals Fe's Mössbauer splittings were mostly 1.6 to 3 times too large."}, "notes": ["The gradients are for atoms at rest. Vzz is the tensor's principal value of largest size. A coupling is the size of eQVzz/h, for the isotope's tabulated quadrupole moment Q (Stone, IAEA, INDC(NDS)-0833, 2021). A site's number counts its element's sites in the structure's order.", "The gradients are those of the magnetic state, whose order, uneven filling of the orbitals or slight distortion can give a site a gradient or an asymmetry that the structure's symmetry forbids. Where it makes a site's atoms differ, the largest is given. An NQR line leaves out the hyperfine field of that order, which would split it.", "The remaining notes are on the crystal's structure and ground state.", "In our tests on five chlorides and bromides, the gap in r²SCAN with a U was up to 1.5 eV too narrow. We have tested no fluoride, whose gap may be several eV too narrow.", "r²SCAN+U can choose the wrong magnetic order, or give one to a crystal that really has none.", "Where Cu is beyond divalent, the gap and the moments can be false: r²SCAN with a U gave both to LaCuO₃, whose films are paramagnetic metals (Wang et al., arXiv:2504.07369, 2025)."], "caution": "The crystal's structure or ground state is in some doubt; see the notes after the results.", "structure": {"cell": {"a": 3.566, "c": 12.681}, "sites": [["Ag", "2a", 0, 0, 0], ["Cu", "2c", "1/3", "2/3", 0.25], ["F", "2b", 0, 0, 0.25], ["F", "4f", "1/3", "2/3", 0.104]], "relaxed_in": "r²SCAN+U (U = 3 eV on Cu)", "starting_structure": "a calculated one from the Alexandria database"}, "values": {"sites": {"Ag": {"Vzz_1e21_V_per_m2": -0.36, "asymmetry": 0.02}, "Cu": {"Vzz_1e21_V_per_m2": 21.3, "asymmetry": 0.01, "Vzz_axis": "along c (towards a neighbouring F)", "isotope": "63Cu", "quadrupole_coupling_size_MHz": 113, "highest_NQR_line_MHz": 56.5}, "F1": {"Vzz_1e21_V_per_m2": -9.51, "asymmetry": 0.03}, "F2": {"Vzz_1e21_V_per_m2": 9.58, "asymmetry": 0.0}}}, "ground_state": {"method": "r²SCAN+U", "program": "dft", "energy_above_hull_meV_per_atom": 53, "magnetic_order": "antiferromagnetic"}, "notes_on_the_results": {"notes": ["By Löwdin's projections, Cu's d orbitals hold 9.18 electrons, and dxy + dx²−y² − (dxz + dyz)/2 − dz² is +0.77, with z along the axis of Vzz. These counts move charge from anions to cations, so they compare only between sites with like neighbours, and to about 0.03 electron. A positive imbalance makes Vzz more positive, but uneven p orbitals, which aren't counted, often outweigh it.", "The remaining notes are on the crystal's structure and ground state.", "Another structure of this formula, one from the Materials Project in space group P-1, lies 53 meV per atom below the crystal.", "The electrons with a U may settle in several states, and this is the lowest that a search found in this cell."]}, "run_times": {"this_property": ["r²SCAN+U single point with electric field gradients (20 atoms, 216 k-points, spin-polarised): 45 s on 16 vCPUs (Intel Xeon).", "r²SCAN+U single point (20 atoms, 216 k-points, spin-polarised): 68 s on 16 vCPUs (Intel Xeon).", "Together these used 30 vCPU-minutes."]}}